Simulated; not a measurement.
{"formula": "Mg3TiNi2", "space_group": "Fd-3m", "property": "vacancy", "of": {"defect": "Ni vacancy", "charge": 0}, "method": {"name": "r²SCAN supercell, relaxed in a fixed cell", "program": "dft", "known_error": "In 25 pure metals the vacancy's energy was 0.3 eV from the measured one on average and up to 1.1 eV off; no alloy or metallic compound was checked, and of magnetic compounds only two oxides, whose O vacancies were 0.3 and 0.9 eV too high."}, "notes": ["It is in a supercell of 96 atoms that repeats every 11.6 Å.", "In the compound the chemical potential of Ni is at most its element's, and wherever it is lower, the vacancy costs less by as much."], "values": {"formation_energy_with_its_atom_put_in_its_element_eV": 1.89, "the_same_with_no_atom_moved_eV": 2.07, "element_as": "ferromagnetic fcc Ni (space group Fm-3m)", "change_of_net_moment_muB": 0.0}, "structure": {"origin_choice": 2, "cell": {"a": 11.562}, "sites": [["Mg", "48f", 0.4325, 0.125, 0.125], ["Ti", "16c", 0, 0, 0], ["Ni", "32e", 0.2043, 0.2043, 0.2043]], "relaxed_in": "r²SCAN", "starting_structure": "a calculated one from the Materials Project"}, "ground_state": {"method": "r²SCAN", "program": "dft", "energy_above_hull_meV_per_atom": 0, "magnetic_order": "none"}, "notes_on_the_results": {"notes": ["Relaxing moves the nearest atoms: 3 Ti by 0.11 Å inwards; 3 Ni by 0.07 Å outwards; 6 Mg by 0.07 Å outwards.", "A learned potential (PET-OMat) gave DFT its first guess, and found no other low minimum by pushing the atoms around this vacancy."]}, "run_times": {"this_property": ["The learned potential PET-OMat, relaxations of a supercell with a vacancy (95 atoms, 1 defect position): 37 s on 16 vCPUs (AMD EPYC).", "r²SCAN relaxation in a fixed cell, 2 runs (3×3×3 k-mesh, 4 steps): 87 s (95 atoms) and 88 s (96 atoms) on 16 vCPUs (AMD EPYC).", "r²SCAN single point, 5 runs: from 11 s (24 atoms, 500 k-points) to 3.1 min (95 atoms, 5×5×5 k-mesh) on 16 vCPUs (AMD EPYC), summing to 8.7 min.", "r²SCAN single point (24 atoms, 108 k-points): 15 s on 4 vCPUs (AMD EPYC).", "Together these used 3.3 vCPU-hours.", "Its runs, timed or not, include those on the perfect crystal, but not any shared ones behind its element's energy."]}}